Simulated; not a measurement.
{"formula": "YAgTeSe", "space_group": "P2_1", "property": "refractive index and optical absorption", "method": {"name": "r²SCAN+rVV10 by independent particles, moved to HSE06's gap, without excitons, local fields, phonons or spin–orbit coupling", "program": "dft", "known_error": "In our tests on 54 crystals with direct gaps over 1.2 eV, it missed the refractive index measured below the gap by 3% on average, while Abbe numbers were about a quarter too high, and absorption near the edge was often only half the measured."}, "notes": ["If p, d or f levels of Te form a band edge, spin–orbit coupling mixes them, which can brighten a weak or forbidden transition, though not one that parity forbids, and can shrink the spread between polarisations.", "The onsets share the error of HSE06's gap. In our tests on 80 compounds of Cu or Ag, HSE06 missed the measured gap by 0.35 eV on average, and was usually too narrow.", "The remaining notes are on the crystal's structure and ground state.", "r²SCAN+rVV10 puts Cu's and Ag's filled d levels too high, so such a compound's gap is typically 0.6 to 1.1 eV too narrow, and can close."], "caution": "Some of these results are doubtful; see the notes after them.", "values": {"refractive_index_at_long_wavelengths": 2.93, "electronic_permittivity": 8.61, "refractive_index_at_589_nm": 3.48, "refractive_index_at_589_nm_by_polarisation": {"at 14° from c": 3.47, "at 13° from a": 3.49, "along b": 3.49}, "birefringence_at_long_wavelengths": 0.096, "birefringence_at_589_nm": 0.016, "abbe_number": null, "onset_of_direct_absorption_at_1_per_μm_eV": 2.03, "onset_above_band_gap_eV": 0.59, "onset_of_direct_absorption_at_10_per_μm_eV": 2.63, "direct_absorption_at_589_nm_per_μm": 1.9, "efficiency_of_an_ideal_solar_cell_0.5_μm_thick_by_direct_absorption_percent": 17.2}, "structure": {"cell": {"a": 4.435, "b": 6.944, "c": 6.935, "beta": 91.11}, "sites": [["Ag", "2a", 0.0024, 0, 0.2471], ["Y", "2a", 0.2107, 0.4832, 0.2757], ["Te", "2a", 0.2921, 0.1963, 0.9476], ["Se", "2a", 0.2717, 0.7889, 0.546]], "relaxed_in": "r²SCAN+rVV10", "starting_structure": "a calculated one from the Open Quantum Materials Database"}, "ground_state": {"method": "r²SCAN+rVV10", "program": "dft", "energy_above_hull_meV_per_atom": 48, "magnetic_order": "none"}, "notes_on_the_results": {"notes": ["Every transition is moved up by 0.40 eV, which makes the least direct gap 1.45 eV, as in HSE06. That is also its band gap, to within 0.02 eV.", "The transition across r²SCAN+rVV10's least direct gap, at Γ, is weak: its Kane energy 2|p|²/m is 0.12 eV, as a mean over polarisations. The first transition at that point whose mean Kane energy is 1 eV or more lies 0.57 eV higher.", "Direct absorption that is under 1 per μm, but can still matter in a thick piece, begins at the least direct gap of 1.45 eV.", "Some polarisation reaches 1 per μm at 2.00 eV, and at 2.19 eV all of them do, a spread of 0.19 eV. The first polarisation lies at 15° from a and the last along b, 90° apart.", "Up to 8 eV, the mean ε₂, smoothed, has a peak of 11 at 3.6 eV.", "Light of 589 nm lies above the direct gap, so the index there is the real part of a complex one, which we haven't tested and which can change fast with the wavelength. The mean index rises by 0.6835 from 656 to 486 nm, for an Abbe number of 3.6, which doesn't count, since the crystal absorbs at or near those wavelengths.", "Sunlight (AM1.5G) offers 31.3 mA/cm² above the band gap of 1.44 eV, of which a film 500 nm thick on a mirror, with no reflection at its front, absorbs 16.6. With only the radiative loss of a perfect absorber with that gap, a film's efficiency would be 17.2%.", "Spin–orbit coupling, which is left out, narrows the least direct gap by 0.07 eV, and may move the onsets by as much."]}, "run_times": {"this_property": ["HSE06 single point with band energies (8 atoms, 64 k-points, bands at 3 k-points): 50 s on 16 vCPUs (AMD EPYC).", "r²SCAN+rVV10 single point with independent-particle optics, 2 runs (8 atoms, 72 k-points): 34 s (1 k-point for the optics, 23 empty bands) and 6.9 min (49 empty bands) on 4 vCPUs (AMD EPYC).", "Together these used 43 vCPU-minutes."]}}